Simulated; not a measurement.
{"formula": "GaSi3C3N", "space_group": "Pm", "property": "Bader charges", "method": {"name": "r²SCAN, with Bader's analysis of the density", "program": "our DFT code", "known_error": "In our tests on over 100 crystals, our DFT code's and VASP's mean charges of an element differed by 0.01 e in the median, and by about 0.3 e at most, in perchlorates, where our DFT code's match a calculation with all the electrons."}, "notes": ["Sites are numbered by element in the order of the structure's list, and are given only where an element's atoms differ by 0.05 e or more.", "A Bader charge is not an oxidation state: in a salt it's usually smaller, and in an alloy it also counts how the atoms share the space.", "Our own script averages the atoms' charges, and gives any maximum of the density on a bond between two like atoms of a non-metal or metalloid to those atoms.", "The remaining notes are on the crystal's structure and ground state.", "The gap in r²SCAN is typically 20 to 30% too narrow, by our tests."], "structure": {"cell": {"a": 5.072, "b": 3.092, "c": 5.364, "beta": 90.24}, "sites": [["Ga", "1a", 0, 0, 0], ["Si", "1a", 0.4933, 0, 0.6675], ["Si", "1b", 0.5005, 0.5, 0.1738], ["Si", "1b", 0.9893, 0.5, 0.5014], ["C", "1a", 0.3956, 0, 0.0061], ["C", "1a", 0.8629, 0, 0.652], ["C", "1b", 0.3637, 0.5, 0.5009], ["N", "1b", 0.8582, 0.5, 0.1903]], "relaxed_in": "r²SCAN", "starting_structure": "a calculated one from the Alexandria database"}, "values": {"mean_charges_e": {"Ga": 1.46, "Si": 2.92, "C": -2.71, "N": -2.11}, "charges_of_unlike_sites_e": {"Si1": 2.88, "Si2": 2.94, "Si3": 2.95, "C1": -2.63, "C2": -2.63, "C3": -2.87}, "mean_basin_volumes_Å3": {"Ga": 9.6, "Si": 4.1, "C": 16.2, "N": 13.4}}, "ground_state": {"method": "r²SCAN", "program": "our DFT code", "energy_above_hull_meV_per_atom": 43, "magnetic_order": "none"}, "run_times": {"this_property": ["Our DFT code, r²SCAN single point with Bader charges (8 atoms, 450 k-points): 17 s on 4 vCPUs (AMD EPYC)."]}}